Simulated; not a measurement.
{"formula": "CsKAuSb", "space_group": "P2_1/m", "property": "effective masses", "method": {"name": "r²SCAN+rVV10 without spin–orbit coupling or phonons, as the bare bands' conductivity masses, averaged over each edge's carriers at 300 K", "program": "The DFT code and BoltzTraP2 26.3.1", "known_error": "In our tests against HSE06 with spin–orbit coupling, r²SCAN's mean masses were 8% off for the electrons of 12 semiconductors and 13% off for the holes of nine, which were mostly too light."}, "notes": ["A carrier's mass is the harmonic mean over directions.", "The distance to the next band is the least at one k-point, among the states within 0.1 eV of the edge.", "Spin–orbit coupling on its heavy atoms can change the masses markedly.", "Coordinates of k are in the reciprocal axes of the conventional cell.", "The remaining notes are on the crystal's structure and ground state.", "Without spin–orbit coupling, a narrow gap in r²SCAN+rVV10 of a compound of Sb, Te, Hg or Tl can be too wide as well as too narrow."], "values": {"electron_mass_mₑ": 0.42, "electron_masses_by_direction_mₑ": {"along b": 0.22, "at 2° from a": 0.5, "at 2° from the normal to the ab plane": 1.5}, "electron_density_of_states_mass_mₑ": 0.52, "effective_density_of_conduction_states_at_300_K_per_cm3": 9.4e+18, "conduction_bottom_at": "Γ", "distance_to_the_next_conduction_band_eV": 0.69, "hole_mass_mₑ": 1.7, "hole_masses_by_direction_mₑ": {"along b": 1.3, "at 18° from a": 1.5, "at 18° from the normal to the ab plane": 2.9}, "hole_density_of_states_mass_mₑ": 1.8, "effective_density_of_valence_states_at_300_K_per_cm3": 6.3e+19, "valence_top_at": "zone-boundary point k = (0, 0, 0.5)", "distance_to_the_next_valence_band_eV": 0.8}, "structure": {"cell": {"a": 6.27, "b": 6.728, "c": 7.402, "beta": 110.18}, "sites": [["Cs", "2e", 0.4491, 0.25, 0.8521], ["K", "2e", 0.805, 0.25, 0.5414], ["Au", "2a", 0, 0, 0], ["Sb", "2e", 0.2009, 0.25, 0.285]], "relaxed_in": "r²SCAN+rVV10", "starting_structure": "a calculated one from the Open Quantum Materials Database"}, "ground_state": {"method": "r²SCAN+rVV10", "program": "dft", "energy_above_hull_meV_per_atom": 0, "magnetic_order": "none"}, "run_times": {"this_property": ["r²SCAN+rVV10 single point with band energies, 6 runs (8 atoms, 72 k-points): from 8 s (bands at 320 k-points) to 13 s (bands at 254 k-points) on 16 vCPUs, summing to 61 s.", "BoltzTraP2, band interpolation and Boltzmann transport (8 atoms, 3 bands, 757 irreducible k-points): 25 s on 4 vCPUs (Intel Xeon).", "Together these used 18 vCPU-minutes."]}}